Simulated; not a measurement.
{"material": "amorphous SiO₂/largely crystalline HfO₂ with an oxide layer of Be", "family": "dipole layers between amorphous silica and largely crystalline hafnia", "design": {"dopant": "Be", "codopant": null, "share": 50}, "added_cations_1e14_per_cm2": {"Be": 7.26}, "method": "Learned potentials made this structure. NEP89 quenched the two films, and PET-MAD relaxed them, and then, with every mass set to 25 u, melted the middle of the stack at 5000 K, held it at 3200 K for 4.5 ps, cooled it to 1400 K in 9 ps and then to 100 K, and relaxed it. r²SCAN at 500 eV (PAW, Γ point, dipole correction) then relaxed it for up to 12 steps, towards 0.12 eV/Å. Atoms tagged 0 stayed where the potentials put them, and those tagged 2 moved as one body. The undoped stacks' and crystalline oxides' values were calculated beforehand in the DFT code, with the same PAW files. A threshold shift is the vacuum step of a blank, which is the same stack with a layer of HfO₂, less this stack's.", "check_against_measurements": "This method missed its check: for six elements, differences between mean shifts were 0.32 V off, where 0.25 was allowed and predicting no change gives 0.44. That supports a large change's direction, and not its size. The other quantities are unchecked. No measured shift was compared for Be.", "limits": "There is no silicon channel, gate metal or fixed charge, and the layer was put at the interface by hand. The potentials have no explicit long-range electrostatics. PET-MAD's energies favour large dipoles more than r²SCAN's do, so it probably exaggerates differences between layers. The slab's free faces can set its gap. The melt's height is fixed by an assumed volume for each oxide, which the added thickness mostly repeats.", "note": "This is one small glass. Its step scatters from glass to glass by 0.6 to 1.2 V, depending on the layer, so only the mean of many is a prediction. A state's shares are as the DFT code divides it among the atoms, and another division would give other shares.", "zero_of_the_shifts": "The blank only adds HfO₂ to HfO₂, which should shift nothing, yet its vacuum step lies 0.26 ± 0.05 V from that of the stack with no layer, for an unknown cause. So the zero of these shifts is unsure by about that much, and those from the blank were mostly more negative than the measured ones.", "threshold_shift_of_all_cells_V": {"mean": 0.151, "standard_error": 0.078, "cells": 127, "mean_from_the_stack_with_no_layer": 0.411}, "r2SCAN": {"vacuum_step_hafnia_less_silica_eV": 0.307, "slab_gap_eV": 3.948, "highest_filled_state_shares": {"O": 0.95, "Si": 0.0, "Hf": 0.05, "Be": 0.0}, "lowest_empty_state_shares": {"O": 0.65, "Si": 0.3, "Hf": 0.03, "Be": 0.02}, "threshold_shift_V": -1.856, "largest_force_left_eV_per_angstrom": 0.106, "dopants": {"Be": {"effective_coordination_number": 2.85, "oxygen_bond_angstrom": 1.542, "share_of_its_oxygens_on_Si": 0.52, "share_of_its_oxygens_on_Hf": 0.74}}, "Si_O_Si_bridges": 39, "oxygens_on_one_Si": 18, "O_O_bonds": 0}, "structure_from_the_learned_potentials": {"cell_angstrom": [10.5, 10.5, 28.0], "elements": "O O Si O O O O O O O Si O O O Si Si O O Si Si O O Si Si O O Si O Si Si O Si Si Si Si Si O Si Si O Si O Si O O O O O Si O O O O O O Si O O O O O O O Si O O Si O O O O O Hf O O Hf O O O O O Hf Hf Hf O Hf O O O O Hf O O O Hf O O Hf Hf O O O O O O O Hf O O O Hf Hf Hf O O O O O O O O Hf O O O Hf Hf Hf O Hf O Hf O O Hf O O O O Hf Hf Hf O O O Be Be O Be Be Be O Be O Be O Be O O O", "tags": "0101110100101101000010010111110001110000000001010000111101111101111110002112122122111122222122111122112112122111211221212211211212222112112212211111111111111111", "positions_angstrom": [[8.918, 8.432, 8.583], [4.037, 1.138, 11.777], [9.775, 1.052, 7.35], [8.23, 10.136, 10.341], [0.351, 9.167, 9.985], [5.757, 9.912, 10.763], [4.837, 8.443, 8.181], [8.551, 4.482, 11.942], [6.283, 1.078, 8.797], [0.777, 1.049, 6.762], [9.212, 7.85, 12.825], [5.702, 6.305, 5.753], [1.412, 9.175, 12.934], [4.921, 6.534, 10.168], [7.134, 6.383, 6.625], [2.821, 8.928, 13.635], [3.78, 4.45, 5.498], [2.109, 9.531, 5.637], [1.842, 8.138, 6.479], [5.511, 2.351, 8.151], [9.358, 9.479, 12.959], [2.535, 3.349, 7.452], [4.111, 5.93, 6.149], [0.308, 1.564, 10.211], [6.579, 3.515, 7.929], [6.679, 1.101, 16.418], [0.245, 10.309, 12.877], [3.244, 5.511, 12.018], [10.103, 3.982, 12.137], [9.274, 8.885, 10.077], [4.159, 5.885, 7.773], [8.142, 3.76, 7.651], [2.794, 3.078, 9.021], [0.198, 2.275, 14.736], [1.998, 5.517, 10.911], [7.357, 8.432, 17.312], [8.94, 2.442, 7.05], [2.239, 0.499, 6.335], [9.228, 8.556, 6.993], [8.087, 7.658, 6.223], [5.133, 6.892, 8.616], [8.111, 5.044, 6.626], [3.501, 2.99, 6.187], [4.367, 2.756, 9.22], [4.866, 2.257, 6.677], [0.456, 0.68, 11.537], [2.849, 6.98, 5.83], [5.646, 4.382, 11.808], [3.508, 9.333, 8.511], [3.264, 0.193, 7.617], [6.653, 6.576, 8.167], [2.259, 8.384, 8.048], [9.126, 7.678, 11.198], [1.876, 6.933, 10.26], [0.686, 5.079, 11.73], [4.249, 10.146, 11.276], [0.204, 7.961, 6.535], [2.444, 4.422, 9.827], [6.887, 1.8, 11.256], [5.421, 6.631, 12.758], [10.224, 7.147, 13.884], [3.238, 10.094, 14.596], [8.663, 4.085, 9.162], [6.86, 0.508, 10.262], [3.263, 9.673, 10.048], [9.983, 2.86, 10.89], [4.805, 5.738, 11.556], [1.76, 1.978, 9.63], [7.747, 7.354, 13.37], [9.102, 10.183, 6.74], [2.8, 1.732, 5.405], [9.939, 0.973, 8.969], [10.483, 8.216, 22.169], [4.947, 0.44, 19.001], [8.102, 9.697, 17.958], [6.983, 2.968, 22.171], [6.764, 3.292, 13.975], [1.736, 4.262, 22.543], [3.483, 1.493, 20.781], [3.332, 7.467, 14.154], [10.481, 9.468, 20.585], [3.483, 2.967, 22.169], [4.969, 10.315, 15.609], [8.724, 0.988, 17.151], [5.748, 8.81, 17.176], [7.076, 5.22, 13.503], [8.733, 1.823, 22.595], [3.483, 6.744, 20.783], [6.984, 6.743, 20.783], [8.732, 9.512, 22.543], [8.733, 5.631, 21.07], [10.439, 0.127, 16.878], [10.484, 6.746, 20.779], [1.732, 1.821, 22.593], [3.81, 5.465, 14.59], [0.265, 0.787, 14.124], [3.134, 5.231, 16.348], [0.051, 3.942, 18.476], [3.483, 8.217, 22.17], [5.233, 1.821, 22.595], [2.961, 7.521, 18.133], [7.373, 3.826, 16.813], [10.482, 1.494, 20.782], [8.514, 5.143, 14.833], [0.505, 7.343, 16.937], [5.234, 7.071, 22.595], [4.154, 8.973, 18.529], [6.982, 9.467, 20.587], [10.482, 4.218, 20.589], [8.068, 8.216, 15.785], [9.646, 6.685, 15.782], [5.853, 2.809, 15.807], [6.984, 8.216, 22.17], [1.585, 2.63, 15.403], [5.678, 5.403, 15.046], [5.229, 4.262, 22.544], [8.73, 4.263, 22.545], [7.489, 6.876, 17.76], [6.983, 1.494, 20.783], [1.529, 5.564, 18.84], [8.735, 7.071, 22.595], [5.233, 0.381, 21.07], [3.5, 10.132, 17.113], [9.356, 2.307, 18.435], [3.483, 4.217, 20.585], [3.431, 4.782, 18.274], [7.018, 5.015, 18.393], [1.732, 0.381, 21.068], [1.909, 0.4, 18.902], [5.233, 5.631, 21.071], [5.232, 9.511, 22.543], [8.732, 0.382, 21.07], [6.983, 4.216, 20.587], [10.01, 4.783, 16.708], [3.52, 1.559, 18.124], [1.731, 9.512, 22.541], [5.176, 5.692, 18.946], [8.873, 5.119, 19.039], [3.483, 9.466, 20.586], [10.483, 2.967, 22.171], [5.442, 2.369, 12.629], [1.732, 5.632, 21.071], [1.732, 7.071, 22.595], [2.117, 3.124, 18.317], [3.999, 1.782, 16.087], [8.799, 3.99, 15.945], [1.38, 8.17, 9.662], [5.512, 1.161, 14.167], [7.162, 8.203, 14.535], [0.969, 10.458, 17.859], [3.04, 2.534, 15.089], [3.992, 8.962, 12.393], [8.519, 3.655, 10.538], [4.84, 3.312, 17.81], [1.566, 6.927, 17.934], [9.332, 2.434, 15.629], [4.935, 7.987, 13.373], [5.773, 8.786, 14.412], [3.934, 3.444, 14.12], [10.475, 3.314, 13.501]]}, "structure_after_r2SCAN": {"cell_angstrom": [10.5, 10.5, 28.0], "elements": "O O Si O O O O O O O Si O O O Si Si O O Si Si O O Si Si O O Si O Si Si O Si Si Si Si Si O Si Si O Si O Si O O O O O Si O O O O O O Si O O O O O O O Si O O Si O O O O O Hf O O Hf O O O O O Hf Hf Hf O Hf O O O O Hf O O O Hf O O Hf Hf O O O O O O O Hf O O O Hf Hf Hf O O O O O O O O Hf O O O Hf Hf Hf O Hf O Hf O O Hf O O O O Hf Hf Hf O O O Be Be O Be Be Be O Be O Be O Be O O O", "tags": "0101110100101101000010010111110001110000000001010000111101111101111110002112122122111122222122111122112112122111211221212211211212222112112212211111111111111111", "positions_angstrom": [[8.918, 8.432, 8.583], [4.086, 1.17, 11.742], [9.775, 1.052, 7.35], [8.251, 10.126, 10.337], [0.374, 9.182, 9.958], [5.779, 9.909, 10.726], [4.837, 8.443, 8.181], [8.673, 4.491, 11.959], [6.283, 1.078, 8.797], [0.777, 1.049, 6.762], [9.315, 7.861, 12.818], [5.702, 6.305, 5.753], [1.52, 9.238, 12.962], [4.973, 6.581, 10.18], [7.134, 6.383, 6.625], [2.924, 8.993, 13.682], [3.78, 4.45, 5.498], [2.109, 9.531, 5.637], [1.842, 8.138, 6.479], [5.511, 2.351, 8.151], [9.448, 9.495, 12.921], [2.535, 3.349, 7.452], [4.111, 5.93, 6.149], [0.34, 1.559, 10.199], [6.579, 3.515, 7.929], [6.935, 1.226, 16.338], [0.325, 10.336, 12.884], [3.341, 5.502, 11.988], [10.23, 4.007, 12.128], [9.302, 8.884, 10.073], [4.159, 5.885, 7.773], [8.142, 3.76, 7.651], [2.794, 3.078, 9.021], [0.395, 2.316, 14.716], [2.085, 5.549, 10.907], [7.66, 8.614, 17.174], [8.94, 2.442, 7.05], [2.239, 0.499, 6.335], [9.228, 8.556, 6.993], [8.087, 7.658, 6.223], [5.133, 6.892, 8.616], [8.111, 5.044, 6.626], [3.501, 2.99, 6.187], [4.367, 2.756, 9.22], [4.866, 2.257, 6.677], [0.507, 0.688, 11.525], [2.849, 6.98, 5.83], [5.781, 4.426, 11.742], [3.508, 9.333, 8.511], [3.264, 0.193, 7.617], [6.653, 6.576, 8.167], [2.259, 8.384, 8.048], [9.205, 7.672, 11.186], [1.992, 6.977, 10.272], [0.752, 5.153, 11.705], [4.287, 10.169, 11.267], [0.204, 7.961, 6.535], [2.44, 4.424, 9.816], [6.941, 1.804, 11.229], [5.465, 6.634, 12.804], [10.31, 7.178, 13.884], [3.378, 10.149, 14.641], [8.663, 4.085, 9.162], [6.888, 0.511, 10.255], [3.272, 9.669, 10.053], [10.081, 2.898, 10.865], [4.905, 5.758, 11.557], [1.79, 1.948, 9.6], [7.826, 7.393, 13.325], [9.102, 10.183, 6.74], [2.8, 1.732, 5.405], [9.939, 0.973, 8.969], [10.854, 8.518, 22.12], [5.296, 0.669, 18.954], [8.393, 9.84, 17.89], [7.353, 3.271, 22.123], [6.905, 3.316, 13.918], [2.106, 4.564, 22.494], [3.853, 1.795, 20.733], [3.43, 7.519, 14.164], [10.852, 9.77, 20.537], [3.854, 3.269, 22.12], [5.17, 10.417, 15.553], [8.974, 1.176, 17.153], [6.037, 8.904, 17.162], [7.236, 5.259, 13.522], [9.104, 2.125, 22.547], [3.853, 7.046, 20.735], [7.355, 7.045, 20.734], [9.102, 9.814, 22.495], [9.104, 5.933, 21.022], [10.703, 0.347, 16.894], [10.854, 7.048, 20.731], [2.102, 2.123, 22.545], [3.962, 5.514, 14.55], [0.332, 0.824, 14.118], [3.344, 5.328, 16.322], [0.386, 4.138, 18.467], [3.854, 8.52, 22.122], [5.603, 2.123, 22.546], [3.23, 7.776, 18.054], [7.653, 3.922, 16.844], [10.853, 1.797, 20.734], [8.67, 5.212, 14.833], [0.733, 7.458, 16.863], [5.604, 7.373, 22.547], [4.473, 9.162, 18.529], [7.353, 9.769, 20.538], [10.853, 4.52, 20.54], [8.274, 8.518, 15.618], [9.773, 6.794, 15.861], [6.12, 2.951, 15.817], [7.355, 8.518, 22.122], [1.797, 2.626, 15.369], [5.831, 5.347, 15.051], [5.599, 4.564, 22.495], [9.1, 4.565, 22.497], [7.977, 7.01, 17.464], [7.354, 1.796, 20.735], [1.86, 5.802, 18.784], [9.106, 7.373, 22.547], [5.603, 0.683, 21.022], [3.821, 10.338, 17.131], [9.645, 2.5, 18.436], [3.853, 4.52, 20.537], [3.763, 4.994, 18.263], [7.386, 5.195, 18.366], [2.102, 0.684, 21.019], [2.218, 0.666, 18.879], [5.603, 5.934, 21.022], [5.603, 9.814, 22.495], [9.102, 0.684, 21.022], [7.353, 4.518, 20.539], [10.261, 4.887, 16.672], [3.843, 1.766, 18.113], [2.102, 9.814, 22.493], [5.561, 5.948, 18.866], [9.227, 5.39, 18.992], [3.854, 9.768, 20.537], [10.854, 3.269, 22.123], [5.506, 2.422, 12.606], [2.103, 5.934, 21.022], [2.102, 7.373, 22.547], [2.433, 3.354, 18.326], [4.268, 1.971, 16.053], [9.056, 4.095, 15.945], [1.446, 8.214, 9.731], [5.64, 1.177, 14.073], [7.306, 8.337, 14.443], [1.206, 10.723, 17.911], [3.254, 2.613, 15.048], [4.064, 9.007, 12.407], [8.61, 3.69, 10.554], [5.13, 3.502, 17.801], [1.857, 7.123, 17.837], [9.543, 2.553, 15.602], [5.013, 8.026, 13.379], [5.88, 8.825, 14.383], [4.036, 3.514, 13.991], [10.707, 3.345, 13.459]]}, "run_times": ["melt and quench of 2 cells with the learned potential PET-MAD, 64 runs (160 atoms): 2,552 to 5,423 s each on 4 vCPUs (AMD EPYC, Intel Xeon).", "r²SCAN relaxation, 127 runs (160 atoms): 100 to 763 s each on 16 vCPUs (AMD EPYC, Intel Xeon).", "HSE06 single point, 4 runs (160 atoms): 381 to 795 s each on 16 vCPUs (AMD EPYC, Intel Xeon)."]}